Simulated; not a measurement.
{"formula": "FeCo6Al5", "space_group": "Cmmm", "property": "shifts of the vibrations at Γ with pressure", "method": {"name": "harmonic modes at Γ, from force constants by displacements in r²SCAN, in cells with 2% less and more volume, with the shape and atoms relaxed, in the same magnetic order", "program": "The DFT code, with our own scripts for the modes and their slopes", "known_error": "In our only test on a metal, Sb, the slope was nearly twice the measured one, while in 14 insulators without moments, half of 62 measured slopes, all under 10 cm⁻¹ per GPa, were met within 0.4."}, "notes": ["A Grüneisen parameter is −d ln ν/d ln V, and a slope is that times the frequency over the bulk modulus, both at zero pressure and 0 K.", "In our tests, two codes' Grüneisen parameters differed by up to 0.15 for lines above 170 cm⁻¹, and mostly by up to 0.4 for those from 90 to 150, and none under 90 was compared. For a line near 90 cm⁻¹ that pressure softens fast, they were −5.9 and −4.4.", "In our tests on 20 non-magnetic metals in r²SCAN, 1.5 times the k-points along each axis changed the highest line's Grüneisen parameter by 3% or less in 18, and by 10 and 14% in the other two.", "The k-points can move a metal's low modes far: in our tests a denser mesh raised one by half in one metal, and made a large imaginary one real in another.", "The remaining notes are on the crystal's structure and ground state.", "r²SCAN puts the magnetic metals Cr, Fe and Co too low in energy beside many of their compounds, so one that has been made can seem unstable, most of all where that element is among its competing phases.", "r²SCAN can give a metal moments that are too large, or that the real one lacks, and can choose the wrong order."], "caution": "Some of these results are doubtful; see the notes after them.", "structure": {"cell": {"a": 4.038, "b": 12.133, "c": 5.589}, "sites": [["Fe", "2a", 0, 0, 0], ["Co", "4l", 0, 0.5, 0.2484], ["Co", "8n", 0, 0.1655, 0.2492], ["Al", "2d", 0, 0, 0.5], ["Al", "4i", 0, 0.3335, 0], ["Al", "4j", 0, 0.3322, 0.5]], "relaxed_in": "r²SCAN", "starting_structure": "a calculated one from the Alexandria database"}, "values": {"highest_mode_slope_cm-1_per_GPa": 3.8, "highest_mode_gruneisen_parameter": 1.65, "least_gruneisen_parameter_of_modes_from_50_cm-1": 1.46, "modes": [{"frequency_cm-1": 148, "symmetry": "B3u", "allowed_in": "infrared", "gruneisen_parameter": 1.5, "slope_cm-1_per_GPa": 1.2, "kinetic_energy_and_motion": "Co 68%, Al 17%, Fe 15%"}, {"frequency_cm-1": 161, "symmetry": "B1g", "allowed_in": "Raman", "gruneisen_parameter": 1.5, "slope_cm-1_per_GPa": 1.4, "kinetic_energy_and_motion": "Co 75%, Al 25%"}, {"frequency_cm-1": 201, "symmetry": "B1u", "allowed_in": "infrared", "gruneisen_parameter": 1.46, "slope_cm-1_per_GPa": 1.6, "kinetic_energy_and_motion": "Co 82%"}, {"frequency_cm-1": 210, "symmetry": "B3g", "allowed_in": "Raman", "gruneisen_parameter": 1.6, "slope_cm-1_per_GPa": 1.9, "kinetic_energy_and_motion": "Co 91%"}, {"frequency_cm-1": 216, "symmetry": "B2u", "allowed_in": "infrared", "gruneisen_parameter": 1.52, "slope_cm-1_per_GPa": 1.8, "kinetic_energy_and_motion": "Co 61%, Fe 32%"}, {"frequency_cm-1": 216, "symmetry": "B2g", "allowed_in": "Raman", "gruneisen_parameter": 1.59, "slope_cm-1_per_GPa": 1.9, "kinetic_energy_and_motion": "Co 100%"}, {"frequency_cm-1": 218, "symmetry": "B3g", "allowed_in": "Raman", "gruneisen_parameter": 1.53, "slope_cm-1_per_GPa": 1.9, "kinetic_energy_and_motion": "Co 99%"}, {"frequency_cm-1": 221, "symmetry": "B1u", "allowed_in": "infrared", "gruneisen_parameter": 1.7, "slope_cm-1_per_GPa": 2.1, "kinetic_energy_and_motion": "Co 80%"}, {"frequency_cm-1": 224, "symmetry": "Ag", "allowed_in": "Raman", "gruneisen_parameter": 1.74, "slope_cm-1_per_GPa": 2.2, "kinetic_energy_and_motion": "Co 91%"}, {"frequency_cm-1": 225, "symmetry": "B2u", "allowed_in": "infrared", "gruneisen_parameter": 1.7, "slope_cm-1_per_GPa": 2.1, "kinetic_energy_and_motion": "Co 87%"}, {"frequency_cm-1": 231, "symmetry": "Ag", "allowed_in": "Raman", "gruneisen_parameter": 1.57, "slope_cm-1_per_GPa": 2.0, "kinetic_energy_and_motion": "Co 82%, Al 18%"}, {"frequency_cm-1": 236, "symmetry": "B3g", "allowed_in": "Raman", "gruneisen_parameter": 1.52, "slope_cm-1_per_GPa": 2.0, "kinetic_energy_and_motion": "Co 92%"}, {"frequency_cm-1": 238, "symmetry": "B2g", "allowed_in": "Raman", "gruneisen_parameter": 1.91, "slope_cm-1_per_GPa": 2.5, "kinetic_energy_and_motion": "Co 100%"}, {"frequency_cm-1": 239, "symmetry": "Au", "allowed_in": "neither Raman nor infrared", "gruneisen_parameter": 1.92, "slope_cm-1_per_GPa": 2.5, "kinetic_energy_and_motion": "Co 100%"}, {"frequency_cm-1": 249, "symmetry": "B1u", "allowed_in": "infrared", "gruneisen_parameter": 1.73, "slope_cm-1_per_GPa": 2.4, "kinetic_energy_and_motion": "Fe 52%, Co 32%, Al 16%"}, {"frequency_cm-1": 252, "symmetry": "B3u", "allowed_in": "infrared", "gruneisen_parameter": 1.87, "slope_cm-1_per_GPa": 2.6, "kinetic_energy_and_motion": "Fe 70%, Co 15%"}, {"frequency_cm-1": 262, "symmetry": "Ag", "allowed_in": "Raman", "gruneisen_parameter": 1.63, "slope_cm-1_per_GPa": 2.4, "kinetic_energy_and_motion": "Co 100%"}, {"frequency_cm-1": 264, "symmetry": "B2u", "allowed_in": "infrared", "gruneisen_parameter": 1.72, "slope_cm-1_per_GPa": 2.5, "kinetic_energy_and_motion": "Fe 48%, Co 30%, Al 21%"}, {"frequency_cm-1": 298, "symmetry": "B3g", "allowed_in": "Raman", "gruneisen_parameter": 1.55, "slope_cm-1_per_GPa": 2.6, "kinetic_energy_and_motion": "Al 89%"}, {"frequency_cm-1": 315, "symmetry": "B3u", "allowed_in": "infrared", "gruneisen_parameter": 1.53, "slope_cm-1_per_GPa": 2.7, "kinetic_energy_and_motion": "Al 91%"}, {"frequency_cm-1": 319, "symmetry": "B2u", "allowed_in": "infrared", "gruneisen_parameter": 1.65, "slope_cm-1_per_GPa": 2.9, "kinetic_energy_and_motion": "Al 76%, Co 17%"}, {"frequency_cm-1": 328, "symmetry": "B1u", "allowed_in": "infrared", "gruneisen_parameter": 1.69, "slope_cm-1_per_GPa": 3.1, "kinetic_energy_and_motion": "Al 69%, Co 27%"}, {"frequency_cm-1": 347, "symmetry": "B2u", "allowed_in": "infrared", "gruneisen_parameter": 1.73, "slope_cm-1_per_GPa": 3.3, "kinetic_energy_and_motion": "Al 73%, Co 26%"}, {"frequency_cm-1": 347, "symmetry": "B3u", "allowed_in": "infrared", "gruneisen_parameter": 1.64, "slope_cm-1_per_GPa": 3.2, "kinetic_energy_and_motion": "Al 75%, Co 25%"}, {"frequency_cm-1": 351, "symmetry": "B1g", "allowed_in": "Raman", "gruneisen_parameter": 1.55, "slope_cm-1_per_GPa": 3.0, "kinetic_energy_and_motion": "Al 100%"}, {"frequency_cm-1": 360, "symmetry": "Ag", "allowed_in": "Raman", "gruneisen_parameter": 1.77, "slope_cm-1_per_GPa": 3.5, "kinetic_energy_and_motion": "Al 82%, Co 18%"}, {"frequency_cm-1": 362, "symmetry": "B1u", "allowed_in": "infrared", "gruneisen_parameter": 1.64, "slope_cm-1_per_GPa": 3.3, "kinetic_energy_and_motion": "Al 79%"}, {"frequency_cm-1": 366, "symmetry": "Ag", "allowed_in": "Raman", "gruneisen_parameter": 1.77, "slope_cm-1_per_GPa": 3.6, "kinetic_energy_and_motion": "Al 91%"}, {"frequency_cm-1": 368, "symmetry": "B2u", "allowed_in": "infrared", "gruneisen_parameter": 1.68, "slope_cm-1_per_GPa": 3.4, "kinetic_energy_and_motion": "Al 86%"}, {"frequency_cm-1": 376, "symmetry": "B3u", "allowed_in": "infrared", "gruneisen_parameter": 1.71, "slope_cm-1_per_GPa": 3.6, "kinetic_energy_and_motion": "Al 77%, Co 22%"}, {"frequency_cm-1": 383, "symmetry": "B1g", "allowed_in": "Raman", "gruneisen_parameter": 1.76, "slope_cm-1_per_GPa": 3.8, "kinetic_energy_and_motion": "Al 75%, Co 25%"}, {"frequency_cm-1": 394, "symmetry": "B3g", "allowed_in": "Raman", "gruneisen_parameter": 1.57, "slope_cm-1_per_GPa": 3.4, "kinetic_energy_and_motion": "Al 92%"}, {"frequency_cm-1": 417, "symmetry": "B1u", "allowed_in": "infrared", "gruneisen_parameter": 1.65, "slope_cm-1_per_GPa": 3.8, "kinetic_energy_and_motion": "Al 97%"}], "bulk_modulus_GPa": 180, "percent_change_of_axes_for_1_percent_of_volume": {"a": 0.35, "b": 0.35, "c": 0.29}}, "ground_state": {"method": "r²SCAN", "program": "dft", "energy_above_hull_meV_per_atom": 31, "magnetic_order": "antiferromagnetic"}, "notes_on_the_results": {"notes": ["If it's really a metal, free electrons largely hide the infrared lines.", "A separate calculation of its harmonic spectrum, by frozen waves, found no imaginary mode at its own wavevectors."]}, "run_times": {"this_property": ["r²SCAN relaxation in a fixed cell, 6 runs (24 atoms, 324 k-points, spin-polarised): from 46 s (1 step) to 1.7 min (3 steps) on 16 vCPUs (AMD EPYC), summing to 7.2 min.", "r²SCAN finite-difference Γ-point phonons with their ground state, 3 runs (24 atoms, 324 k-points, spin-polarised): 85 min to 2.0 h each on 16 vCPUs (Intel Xeon), summing to 5.5 h.", "Together these used 90 vCPU-hours."]}}